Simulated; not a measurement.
{"title": "The residual resistivity of Ir (fcc) with S on sites of Ir, 12.0 for each 100 of all its sites", "composition, at.%": {"Ir": 88.0, "S": 12.0}, "the perfect crystal": "Ir (fcc), Fm-3m (225)", "series": ["The residual resistivity of Ir (fcc) with S on sites of Ir", "The residual resistivity of Ir (fcc) with defects, about 12 for each 100 of all the crystal's sites", "The residual resistivity of metals with S on sites of the host, about 12 for each 100 of all the crystal's sites"], "method": "The Kubo–Greenwood formula, summed by our own script on the levels and velocities of plane-wave PAW DFT in VASP 6.6.1, in r²SCAN, PBEsol and LDA, all on structures that PBEsol relaxed at 400 eV on 2×2×2 k-points. Each method has one self-consistent run on each cell, on 8 other inequivalent k-points, at 400 eV, with a Gaussian smearing of 0.1 eV and the PBE PAW datasets S and Ir. The runs have no spin, and no moments were tried. A periodic cell conducts perfectly by itself, so each one's conductivity, as a mean over directions, was summed with an added scattering rate η of 0.1 to 0.5 eV (a Lorentzian's half width), and fitted to 1/(ρ + aη) + cη. The result is the cells' mean ρ, and the extrapolation is our own. The atoms are at rest, so it leaves out phonons, as well as grain boundaries, surfaces, spin–orbit coupling and localisation beyond the cell.", "structures found by": "Three supercells of different shapes each had 208 Ir sites. In each, 25 random Ir atoms were replaced by S. Each cell was shaken and relaxed on the learned potential PET-MAD, and PBEsol then relaxed its atoms and its cell. The disorder is frozen in, and wasn't annealed. We didn't calculate whether the crystal would hold so much, or would hold it in this form, so a real film may instead have other defects, clusters or a second phase.", "our tests": "We compared about 680 of our results with about 3 defects for each 100 sites, in PBEsol, with the dilute limit by another method and program, which they needn't match exactly. In hosts with ample carriers, about 530 defects with no spin gave a median of 0.99 times that limit, with four fifths between 0.78 and 1.22 times, and all between 0.3 and 2.5. Another 70 weak scatterers, whose limit is under 5 µΩ·cm, gave 0.8 to 2.3 times, and 34 that were run with spin 0.2 to 1.9. In semimetals and other hosts with few carriers, 46 gave 0.1 to 3.3 times. That leaves out the cases that we call unresolved and ten whose guests lay in another place, and no larger amount was compared. The functionals share these errors, so their spread is no bound on them.", "lab check": "This method narrowly passed its lab check on crystals. r²SCAN (or PBEsol, for three with moments) was off by a factor of 1.32 on average, where our limit for passing is 1.35, against the measured residual resistivities of 21 crystals with 2 to 26% of vacancies or solutes. It gave 0.6 to 1.3 times the measured value, but 3.5 times for one nitride whose perfect crystal is unstable. It put in the right order all ten pairs that differ only in amount, and whose measured values differ by over 20%. None had interstitials or exchanged atoms, and none was of NiAl, TiN, Ru, Mo, Rh or Ir.", "doubts": ["Some of these results are doubtful; see the notes after them."], "results": {"r²SCAN": {"the residual resistivity, in µΩ·cm": 56.3, "the same from each cell alone, µΩ·cm": [56.8, 58.1, 54.0], "the same from η of 0.2 to 0.6 eV, µΩ·cm": 56.5, "the same for the perfect crystal, which should give zero, µΩ·cm": 0.1, "states at the Fermi level, per eV and atom": 0.83, "the perfect crystal's states there": 0.81}, "PBEsol": {"the residual resistivity, in µΩ·cm": 54.8, "the same from each cell alone, µΩ·cm": [55.4, 56.1, 52.9], "the same from η of 0.2 to 0.6 eV, µΩ·cm": 55.0, "the same for the perfect crystal, which should give zero, µΩ·cm": 0.1, "states at the Fermi level, per eV and atom": 0.88, "the perfect crystal's states there": 0.84}, "LDA": {"the residual resistivity, in µΩ·cm": 54.2, "the same from each cell alone, µΩ·cm": [54.8, 55.5, 52.4], "the same from η of 0.2 to 0.6 eV, µΩ·cm": 54.4, "the same for the perfect crystal, which should give zero, µΩ·cm": 0.1, "states at the Fermi level, per eV and atom": 0.88, "the perfect crystal's states there": 0.84}}, "the methods' range, as % of their mean": 4, "the resistivity over the number of defects for each 100 of all the sites, µΩ·cm": {"r²SCAN": 4.7, "PBEsol": 4.6, "LDA": 4.5}, "each element's rough share of the states at the Fermi level within the atoms' spheres, in r²SCAN, %": {"Ir": 98, "S": 2}, "the relaxed cells, in PBEsol": {"density, g/cm³": 20.0, "the perfect crystal's density, g/cm³": 22.6, "swelling over the perfect crystal with as many sites, % by volume (unsure by 0.5 points or more)": 2.0, "the largest principal strain of any cell against the perfect crystal, at equal volumes, % (unsure by up to 2 points)": 0.5, "rms move of the atoms from their sites, Å": 0.23, "shortest and typical distance from an atom of the first element to the nearest of the second, Å": {"S–S": [2.87, 3.07], "S–Ir": [2.25, 2.3], "Ir–Ir": [2.59, 2.67]}}, "the first cell": {"vectors, Å": [[3.888, -9.643, 9.609], [3.905, -7.728, -11.551], [13.559, 5.757, -0.01]], "atoms, Å": [["S", 15.03, -13.78, -1.73], ["S", 19.44, -10.37, -2.09], ["S", 16.17, -11.6, -0.04], ["S", 7.25, -6.02, -9.38], ["S", 5.21, -9.63, -7.92], ["S", 11.03, -3.8, -7.76], ["S", 6.46, -11.52, -5.76], ["S", 16.12, -5.84, -2.0], ["S", 9.77, -12.9, -0.03], ["S", 6.31, -7.96, -5.56], ["S", 7.43, -9.29, -1.67], ["S", 13.62, -9.66, 3.25], ["S", 5.19, -5.76, -3.81], ["S", 9.74, -4.39, -1.89], ["S", 4.11, -9.35, 6.14], ["S", 5.82, -12.93, 3.8], ["S", 5.86, -3.91, -1.37], ["S", 7.87, -1.99, -2.59], ["S", 10.34, -0.16, -1.87], ["S", 4.18, -8.01, 0.4], ["S", 9.19, -2.12, 0.18], ["S", 10.13, -8.05, 5.62], ["S", 11.52, -5.63, 6.46], ["S", 14.06, -4.23, 5.63], ["S", 10.89, 3.79, -0.06], ["Ir", 17.34, -3.92, -9.74], ["Ir", 17.45, -5.84, -7.69], ["Ir", 17.45, -7.74, -5.77], ["Ir", 15.49, -11.47, -3.84], ["Ir", 17.43, -9.62, -3.89], ["Ir", 19.39, -7.75, -3.84], ["Ir", 17.43, -11.58, -2.0], ["Ir", 11.69, -5.82, -9.69], ["Ir", 13.67, -3.91, -9.59], ["Ir", 15.55, -1.91, -9.62], ["Ir", 9.73, -9.63, -7.73], ["Ir", 11.68, -7.73, -7.73], ["Ir", 13.6, -5.82, -7.74], ["Ir", 15.52, -3.93, -7.69], ["Ir", 9.76, -11.59, -5.78], ["Ir", 11.67, -9.64, -5.81], ["Ir", 13.6, -7.72, -5.8], ["Ir", 15.52, -5.85, -5.77], ["Ir", 17.35, -3.9, -5.77], ["Ir", 9.73, -13.52, -3.83], ["Ir", 11.64, -11.54, -3.88], ["Ir", 13.59, -9.64, -3.86], ["Ir", 15.49, -7.74, -3.88], ["Ir", 17.49, -5.83, -3.92], ["Ir", 9.71, -15.41, -1.9], ["Ir", 11.64, -13.5, -1.98], ["Ir", 13.53, -11.51, -1.93], ["Ir", 15.48, -9.57, -1.94], ["Ir", 17.48, -7.77, -1.94], ["Ir", 17.43, -9.64, -0.04], ["Ir", 19.44, -7.76, -0.02], ["Ir", 5.81, -7.8, -9.64], ["Ir", 9.59, -3.87, -9.66], ["Ir", 7.88, -7.69, -7.8], ["Ir", 9.81, -5.78, -7.7], ["Ir", 13.63, -1.97, -7.71], ["Ir", 15.5, -0.01, -7.73], ["Ir", 7.87, -9.65, -5.83], ["Ir", 9.76, -7.7, -5.82], ["Ir", 11.73, -5.84, -5.78], ["Ir", 13.62, -3.92, -5.83], ["Ir", 15.52, -1.92, -5.8], ["Ir", 7.82, -11.59, -3.86], ["Ir", 9.76, -9.63, -3.89], ["Ir", 11.66, -7.73, -3.87], ["Ir", 13.58, -5.81, -3.87], ["Ir", 15.48, -3.88, -3.87], ["Ir", 7.76, -13.47, -1.95], ["Ir", 9.73, -11.55, -1.96], ["Ir", 11.6, -9.61, -1.96], ["Ir", 13.57, -7.72, -1.93], ["Ir", 17.44, -3.91, -2.0], ["Ir", 7.79, -15.41, -0.03], ["Ir", 11.68, -11.54, -0.03], ["Ir", 13.56, -9.61, -0.03], ["Ir", 15.46, -7.71, -0.02], ["Ir", 17.44, -5.82, -0.02], ["Ir", 13.51, -11.56, 1.89], ["Ir", 15.52, -9.66, 1.91], ["Ir", 17.44, -7.78, 1.83], ["Ir", 3.84, -7.74, -7.7], ["Ir", 5.78, -5.8, -7.67], ["Ir", 7.77, -3.9, -7.67], ["Ir", 7.82, -5.79, -5.86], ["Ir", 9.77, -3.84, -5.78], ["Ir", 11.73, -1.97, -5.8], ["Ir", 13.59, -0.04, -5.81], ["Ir", 5.79, -9.63, -3.92], ["Ir", 7.87, -7.68, -3.89], ["Ir", 9.72, -5.76, -3.89], ["Ir", 11.72, -3.87, -3.93], ["Ir", 13.6, -1.97, -3.9], ["Ir", 15.49, -0.06, -3.88], ["Ir", 5.83, -11.62, -1.96], ["Ir", 9.75, -7.72, -1.94], ["Ir", 11.7, -5.77, -1.94], ["Ir", 13.6, -3.9, -1.94], ["Ir", 15.48, -1.99, -1.92], ["Ir", 7.76, -11.61, 0.0], ["Ir", 9.69, -9.64, 0.0], ["Ir", 11.65, -7.7, 0.0], ["Ir", 13.59, -5.79, -0.02], ["Ir", 15.49, -3.85, 0.0], ["Ir", 7.74, -13.58, 1.92], ["Ir", 9.71, -11.58, 1.92], ["Ir", 11.62, -9.6, 1.92], ["Ir", 13.58, -7.71, 1.92], ["Ir", 15.51, -5.82, 1.9], ["Ir", 17.4, -3.91, 1.96], ["Ir", 15.59, -7.78, 3.84], ["Ir", 17.44, -5.86, 3.82], ["Ir", 3.85, -5.8, -5.8], ["Ir", 5.79, -3.93, -5.82], ["Ir", 7.7, -1.97, -5.78], ["Ir", 3.84, -7.73, -3.82], ["Ir", 7.76, -3.9, -3.97], ["Ir", 9.75, -2.01, -3.94], ["Ir", 11.63, -0.08, -3.91], ["Ir", 13.62, 1.85, -3.85], ["Ir", 5.87, -7.64, -2.05], ["Ir", 7.86, -5.81, -1.96], ["Ir", 11.73, -1.99, -1.95], ["Ir", 13.62, -0.03, -1.94], ["Ir", 5.83, -9.65, -0.04], ["Ir", 7.79, -7.69, -0.01], ["Ir", 9.74, -5.78, 0.03], ["Ir", 11.74, -3.86, 0.03], ["Ir", 13.6, -1.96, -0.01], ["Ir", 15.48, -0.02, -0.01], ["Ir", 5.84, -11.57, 1.9], ["Ir", 7.81, -9.64, 1.92], ["Ir", 9.68, -7.7, 1.96], ["Ir", 11.63, -5.78, 1.94], ["Ir", 13.57, -3.89, 1.95], ["Ir", 15.49, -1.95, 1.94], ["Ir", 7.79, -11.59, 3.84], ["Ir", 9.69, -9.61, 3.84], ["Ir", 11.62, -7.63, 3.87], ["Ir", 13.56, -5.83, 3.85], ["Ir", 15.47, -3.85, 3.83], ["Ir", 13.56, -7.77, 5.7], ["Ir", 15.58, -5.97, 5.72], ["Ir", 3.88, -3.86, -3.83], ["Ir", 5.8, -1.94, -3.88], ["Ir", 7.81, -0.07, -3.88], ["Ir", 3.78, -5.83, -1.9], ["Ir", 11.67, 1.83, -1.98], ["Ir", 13.57, 3.76, -1.93], ["Ir", 5.82, -5.81, -0.04], ["Ir", 7.73, -3.88, 0.02], ["Ir", 11.72, -0.04, 0.04], ["Ir", 13.6, 1.89, 0.02], ["Ir", 5.85, -7.7, 1.97], ["Ir", 7.76, -5.8, 1.94], ["Ir", 9.74, -3.78, 1.86], ["Ir", 11.69, -1.92, 1.93], ["Ir", 13.61, -0.02, 1.94], ["Ir", 5.83, -9.68, 3.82], ["Ir", 7.76, -7.7, 3.87], ["Ir", 9.68, -5.73, 3.78], ["Ir", 11.62, -3.84, 3.81], ["Ir", 13.55, -1.92, 3.87], ["Ir", 15.5, -0.03, 3.81], ["Ir", 5.83, -11.59, 5.75], ["Ir", 7.71, -9.67, 5.75], ["Ir", 15.47, -1.8, 5.75], ["Ir", 11.64, -7.79, 7.63], ["Ir", 13.62, -5.91, 7.56], ["Ir", 15.53, -3.87, 7.49], ["Ir", 1.94, -3.88, -1.94], ["Ir", 3.84, -1.91, -1.94], ["Ir", 5.75, 0.01, -1.93], ["Ir", 3.86, -3.9, -0.01], ["Ir", 5.79, -1.93, -0.04], ["Ir", 7.71, 0.01, -0.04], ["Ir", 9.74, 1.82, 0.01], ["Ir", 3.86, -5.77, 1.93], ["Ir", 5.81, -3.87, 1.93], ["Ir", 7.73, -1.91, 1.94], ["Ir", 9.72, -0.02, 1.88], ["Ir", 11.65, 1.83, 1.94], ["Ir", 3.88, -7.69, 3.84], ["Ir", 5.87, -5.8, 3.85], ["Ir", 7.76, -3.85, 3.83], ["Ir", 9.7, -1.93, 3.84], ["Ir", 11.63, -0.05, 3.86], ["Ir", 5.87, -7.72, 5.74], ["Ir", 7.78, -5.76, 5.76], ["Ir", 9.69, -3.84, 5.74], ["Ir", 11.61, -1.95, 5.73], ["Ir", 5.82, -9.66, 7.72], ["Ir", 7.72, -7.7, 7.71], ["Ir", 9.61, -5.74, 7.71], ["Ir", 1.93, -1.98, 0.0], ["Ir", 3.89, -0.03, -0.02], ["Ir", 5.73, 1.89, -0.05], ["Ir", 1.97, -3.82, 1.97], ["Ir", 3.94, -1.92, 1.89], ["Ir", 5.86, -0.02, 1.88], ["Ir", 3.94, -3.86, 3.82], ["Ir", 3.9, -5.79, 5.74], ["Ir", 3.89, -7.66, 7.7], ["Ir", 0.02, -0.03, -0.02]]}, "notes_on_the_results": {"doubts": ["In the relaxation up to 19 of a cell's atoms on sites moved by over 0.6 Å, so many of its defects may have changed their form, and the name says only how they began.", "A relaxation stopped early, with forces of up to 0.41 eV/Å and pressures of up to 0.4 GPa."]}, "run_times": ["relaxations with the learned potential PET-MAD, and not DFT, 4 runs (208 atoms): 32 to 155 s each on 4 vCPUs (AMD EPYC).", "PBEsol relaxation, in VASP, 11 runs (208 atoms): 1,290 to 12,324 s each on 32 vCPUs (AMD EPYC, Intel Xeon).", "r²SCAN single point with optical matrix elements, in VASP, 6 runs (208 atoms): 3,081 to 6,890 s each on 32 vCPUs (AMD EPYC, Intel Xeon).", "PBEsol single point with optical matrix elements, in VASP, 6 runs (208 atoms): 2,370 to 4,950 s each on 32 vCPUs (AMD EPYC, Intel Xeon).", "LDA single point with optical matrix elements, in VASP, 6 runs (208 atoms): 1,721 to 4,913 s each on 32 vCPUs (AMD EPYC, Intel Xeon)."]}